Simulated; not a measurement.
{"formula": "CaZn2Ti2O7", "space_group": "Imm2", "property": "elastic stiffness", "method": {"name": "r²SCAN, from the stresses under strains of about 1% with the atoms relaxed, at 0 K", "program": "dft", "known_error": "In our tests of r²SCAN on semiconductors and insulators without moments, the bulk modulus was typically 6% from the measured one (167 crystals), and the shear modulus 4%, mostly too high (57)."}, "notes": ["The constants are the independent ones, in Voigt's notation, with x along a and y in the plane of a and b.", "The first three moduli are a polycrystal's, as Hill's means of Reuss's and Voigt's bounds, and they give the sound speeds and the Debye temperature. The hydrostatic bulk modulus is a single crystal's, in the limit of zero pressure. The minimum conductivity is Cahill's estimate of what vibrations alone would carry in the same solid fully disordered, at high temperature, and isn't the crystal's.", "An elastically stable crystal can still have unstable vibrations.", "The remaining notes are on the crystal's structure and ground state.", "In a wide-gap oxide of Ti, V, Nb, Ta, Mo or W, the gap in r²SCAN is typically 0 to 15% below the measured edge of absorption, by our tests."], "values": {"bulk_modulus_GPa": 115, "shear_modulus_GPa": 46.5, "young_modulus_GPa": 123, "poisson_ratio": 0.32, "elastically_stable": true, "elastic_constants_GPa": {"C11": 174, "C12": 106, "C13": 78.7, "C22": 179, "C23": 92.3, "C33": 145, "C44": 54.8, "C55": 43.4, "C66": 69.0}, "density_g_per_cm3": 4.45, "hydrostatic_bulk_modulus_GPa": 114, "bulk_modulus_bounds_GPa": [114, 117], "shear_modulus_bounds_GPa": [44.8, 48.1], "universal_anisotropy_index": 0.4, "bulk_over_shear_modulus": 2.48, "young_moduli_along_x_y_z_GPa": [105, 96.1, 92.0], "linear_compressibilities_along_x_y_z_per_TPa": [2.74, 1.75, 4.3], "longitudinal_sound_speed_km_per_s": 6.31, "transverse_sound_speed_km_per_s": 3.23, "mean_sound_speed_km_per_s": 3.62, "debye_temperature_K": 474, "minimum_lattice_thermal_conductivity_W_per_m_K": 1.4}, "structure": {"cell": {"a": 3.569, "b": 16.103, "c": 4.915}, "sites": [["Ca", "2a", 0, 0, 0], ["Zn", "4d", 0, 0.2799, 0.4422], ["Ti", "4d", 0, 0.389, 0.939], ["O", "2b", 0, 0.5, 0.8087], ["O", "4d", 0, 0.1166, 0.3151], ["O", "4d", 0, 0.2665, 0.8498], ["O", "4d", 0, 0.3985, 0.3032]], "relaxed_in": "r²SCAN", "starting_structure": "a calculated one from the Alexandria database"}, "ground_state": {"method": "r²SCAN", "program": "dft", "energy_above_hull_meV_per_atom": 58, "magnetic_order": "none"}, "run_times": {"this_property": ["r²SCAN relaxation in a fixed cell for the elastic constants, 6 runs (12 atoms, 120 k-points): from 13 s to 17 s (both of those: 6 steps) on 16 vCPUs (AMD EPYC), summing to 92 s.", "r²SCAN relaxation in a fixed cell for the elastic constants (12 atoms, 120 k-points, 2 steps): 19 s on 4 vCPUs (AMD EPYC).", "Together these used 26 vCPU-minutes."]}}